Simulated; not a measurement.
{"formula": "Ca3YSn12", "space_group": "P4/mmm", "property": "relaxed structure and formation energy", "method": {"name": "r²SCAN", "program": "dft", "known_error": "On alloys and other crystals with few anions or none in our tests, it missed measured formation enthalpies by 0.05 eV per atom and volumes by 1.5% on average. Its competing phases and elements may have used any of our builds. Put on one zero, their energies agreed within 0.13 meV per atom in nine of ten, but about one magnetic run in fifty ended in another state."}, "notes": ["A learned potential took the relaxation's first steps, and DFT finished it. No distortion of lower symmetry was looked for, except any that an order of spins or orbitals brings, so the crystal may be unstable against one.", "The values with spin–orbit coupling rest on a further run, with no atom moved. All the others leave it out.", "The hull is built from a list of measured and predicted phases of these elements, in the same method. Most of those were relaxed by a learned potential and then loosely by DFT, which in a few left the potential's cell as it was.", "In our tests the cohesive energies of 22 transition metals missed by 0.4 eV per atom on average, and a compound carries its elements' errors in proportion.", "The states at the Fermi level are averaged over about 0.1 eV.", "A label such as Ca1 counts that element's sites, in the structure's order.", "Our list of phases has no other structure of this formula, so none was compared.", "r²SCAN puts grey tin, the reference for Sn, about 0.1 eV per atom too far below white tin, the metal (against the real difference in Mehl et al., arXiv:2010.07168). So a metal's formation energy can be about 0.1 eV too high for each Sn atom, as our fit to measured intermetallics also finds, with a wide scatter. That changes its energy above the hull only where elemental Sn is a competing phase."], "values": {"formation_energy_eV_per_atom": -0.372, "energy_above_hull_meV_per_atom": 56, "cohesive_energy_eV_per_atom": 3.47, "band_gap_eV": 0.0, "states_at_fermi_level_per_eV_per_atom": 0.37, "unenhanced_sommerfeld_coefficient_mJ_per_K2_per_mol_of_atoms": 0.87, "density_g_per_cm3": 6.42, "volume_Å3_per_atom": 26.39, "magnetic_order": "none", "formation_energy_with_spin_orbit_eV_per_atom": -0.37, "band_gap_with_spin_orbit_eV": 0.0, "states_at_fermi_level_with_spin_orbit_per_eV_per_atom": 0.38, "dimensions_of_bonding": 3, "is_polar": false, "nearest_neighbours_Å": {"Sn–Sn": 3.32, "Y–Sn": 3.32, "Ca–Sn": 3.33}, "neighbours": {"Ca1 and Ca2": "12 Sn at 3.33 to 3.36 Å [cuboctahedron]", "Y": "12 Sn (8 at 3.32 and 4 at 3.35 Å) [cuboctahedron]", "Sn1, Sn3 and Sn4": "4 Ca at 3.35 to 3.36 Å and 8 Sn at 3.33 to 3.36 Å", "Sn2": "8 Sn at 3.32 Å and 4 Y at 3.35 Å", "Sn5": "2 Y at 3.32 Å, 8 Sn (2 at 3.32, 4 at 3.35 and 2 at 3.36 Å) and 2 Ca at 3.33 Å [cuboctahedron]"}, "lowest_mixture_of_other_formulas": [{"formula": "CaSn2", "space_group": "R-3m", "share_of_atoms": 0.562, "formation_energy_eV_per_atom": -0.548, "structure_is_by_analogy": true}, {"formula": "Y2Sn5", "space_group": "Pmmn", "share_of_atoms": 0.219, "formation_energy_eV_per_atom": -0.549, "structure_is_by_analogy": true}, {"formula": "Sn", "share_of_atoms": 0.219}], "energy_above_that_mixture_meV_per_atom": 56}, "structure": {"cell": {"a": 4.731, "c": 18.868}, "sites": [["Ca", "1a", 0, 0, 0], ["Ca", "2g", 0, 0, 0.252], ["Y", "1b", 0, 0, 0.5], ["Sn", "1c", 0.5, 0.5, 0], ["Sn", "1d", 0.5, 0.5, 0.5], ["Sn", "2h", 0.5, 0.5, 0.2498], ["Sn", "4i", 0, 0.5, 0.1254], ["Sn", "4i", 0, 0.5, 0.3763]], "relaxed_in": "r²SCAN", "before_relaxation": {"source": "a calculated one from the Alexandria database", "space_group": "P4/mmm", "cell": {"a": 4.734, "c": 19.114}, "sites": [["Ca", "1a", 0, 0, 0], ["Ca", "2g", 0, 0, 0.2515], ["Y", "1b", 0, 0, 0.5], ["Sn", "1c", 0.5, 0.5, 0], ["Sn", "1d", 0.5, 0.5, 0.5], ["Sn", "2h", 0.5, 0.5, 0.2505], ["Sn", "4i", 0, 0.5, 0.125], ["Sn", "4i", 0, 0.5, 0.3762]]}}, "notes_on_the_results": {"notes": ["The formation energy is relative to fcc Ca, hcp Y (ferromagnetic in r²SCAN, unlike the real metal; the moments lower that metal by about 40 meV per Y atom) and grey Sn.", "The relaxed crystal is itself among the listed phases, one from Alexandria.", "No moments survive from a start with parallel spins."]}, "run_times": {"relaxation_and_ground_state": ["The learned potential PET-MAD, first guess at the structure, which DFT may not use (16 atoms): 12 s on 4 vCPUs (Intel Xeon).", "r²SCAN single point, 3 runs (16 atoms): from 12 s (72 k-points, light settings) to 19 s (72 k-points, spin-polarised, light settings) on 4 vCPUs (AMD EPYC), summing to 50 s.", "r²SCAN single point (16 atoms, 512 k-points): 19 s on 16 vCPUs (AMD EPYC).", "r²SCAN relaxation (16 atoms, 98 k-points, 4 steps): 13 s on 16 vCPUs (AMD EPYC).", "r²SCAN single point with band energies (16 atoms, 144 k-points, bands at 75 k-points): 24 s on 16 vCPUs (AMD EPYC).", "r²SCAN single point with density of states (16 atoms, 50 k-points, 400-point k-mesh for the density of states): 14 s on 16 vCPUs (AMD EPYC).", "r²SCAN+SOC single point with density of states (16 atoms, 50 k-points, 400-point k-mesh for the density of states): 53 s on 16 vCPUs (AMD EPYC).", "Together these used 37 vCPU-minutes."]}}